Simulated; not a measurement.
{"formula": "PbFe12O19", "space_group": "P6_3/mmc", "property": "a calculation that gave no result", "of": "relaxed structure and ground state", "method": {"name": "rVV10", "program": "VASP 6.6.1", "in_general": "The crystal is relaxed with density functional theory in VASP, a plane-wave PAW code, using rVV10, a nonlocal van der Waals functional, with spin. DFT starts from a learned potential's guess (PET-MAD or PET-OMat) where that lies near the starting structure, and from the starting structure too where the guess goes far. A few collinear magnetic orders are tried wherever a moment survives, and the relaxation keeps the starting symmetry unless such an order lowers it. All this is at 0 K, for perfectly ordered crystals, without zero-point energy, spin–orbit coupling or a Hubbard U. VASP gives the energies, forces and stresses, and our own optimiser moves the atoms and the cell, with the stress corrected for the finite cutoff."}, "notes": ["Its times may leave out other runs that it had begun."], "structure": {"relaxed_in": null, "starting_structure": "a calculated one from the Materials Project", "before_relaxation": {"space_group": "P6_3/mmc", "cell": {"a": 5.966, "c": 23.222}, "sites": [["Pb", "2c", "1/3", "2/3", 0.25], ["Fe", "2a", 0, 0, 0], ["Fe", "2b", 0, 0, 0.25], ["Fe", "4f", "1/3", "2/3", 0.5269], ["Fe", "4f", "1/3", "2/3", 0.6909], ["Fe", "12k", 0.1678, 0.3356, 0.1085], ["O", "4e", 0, 0, 0.1522], ["O", "4f", "1/3", "2/3", 0.0562], ["O", "6h", 0.8174, 0.6348, 0.25], ["O", "12k", 0.1518, 0.3036, 0.5505], ["O", "12k", 0.4976, 0.9952, 0.1498]]}}, "notes_on_the_results": {"notes": ["It was stopped before it finished."]}, "run_times": {"this_calculation": ["The learned potential PET-OMat, first guess at the structure, which DFT may not use (64 atoms): 9 s on 4 vCPUs (Intel Xeon).", "VASP, rVV10 single point, 24 runs (64 atoms): from 16 min (16 k-points, spin-polarised, light settings) to 8.0 h (50 k-points, spin-polarised, light settings) on 32 vCPUs, summing to 53 h.", "The learned potential PET-OMat, finite-difference Hessian to precondition DFT's relaxation, 9 runs (64 atoms): 14 to 19 s each on 4 vCPUs (Intel Xeon), summing to 2.3 min.", "VASP, rVV10 relaxation, 4 runs (64 atoms, spin-polarised): from 3.1 h (54 k-points, 5 steps) to 9.3 h (50 k-points, 10 steps) on 32 vCPUs, summing to 26 h.", "VASP, rVV10 relaxation, unfinished, 5 runs (64 atoms, spin-polarised): from 10 h (54 k-points) to 10 h (98 k-points) on 32 vCPUs, summing to 50 h.", "Together these used 4125 vCPU-hours."]}}